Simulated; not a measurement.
{"formula": "Zr3Pt4Zn2", "space_group": "C2/m", "property": "optical response and colour of a metal", "method": {"name": "r²SCAN", "program": "dft", "known_error": "In our tests on 21 metals, its reflectance near 633 nm missed the measured one by 4 percentage points in the median, but by 19 to 28 in copper, TiN and AuAl₂, and in an earlier test by 38 in VN."}, "notes": ["The spectrum is that of independent particles, without local fields or spin–orbit coupling. The free electrons' damping isn't calculated, but taken as 0.1 eV. The transitions between bands are smeared by 0.1 eV, and their lifetimes, which would smooth peaks and dips, are left out.", "A reflectance is a flat surface's at normal incidence, and the colour is that of its mirror reflection in daylight. They and ε are means over polarisations. The film is free-standing and has that mean ε, and the sunlight is AM1.5G. The sphere is far smaller than the wavelength, and a value for a range is a mean over photon energy.", "The lowest plasmon is taken as the first energy at which ε₁ rises through zero with an ε₂ under 2, or under 5 if that zero is sharp. The strongest peak of energy loss can lie far higher. Over 8 eV ε₁ often grazes zero, so the plasmon can be many eV wide, and another zero could have counted. Its energy hasn't been tested against measurement."], "structure": {"cell": {"a": 8.208, "b": 4.692, "c": 8.429, "beta": 102.24}, "sites": [["Zr", "2a", 0, 0, 0], ["Zr", "4i", 0.3728, 0, 0.2602], ["Pt", "4i", 0.0493, 0, 0.334], ["Pt", "4i", 0.3128, 0, 0.9278], ["Zn", "4i", 0.268, 0, 0.5989]], "relaxed_in": "r²SCAN", "starting_structure": "a calculated one from the Alexandria database"}, "values": {"unscreened_plasma_energy_of_free_electrons_eV": 3.05, "least_unscreened_plasma_energy_over_polarisations_eV": 2.7, "polarisation_of_plasmon_and_onset": "in the direction in which the crystal conducts best", "lowest_plasmon_eV": 13.34, "interband_onset_eV": null, "reflectance_percent": {"450 nm": 43, "550 nm": 48, "633 nm": 52, "650 nm": 53}, "permittivity_at_633_nm": {"ε1": 0.14, "ε2": 18}, "interband_ε2": {"0.5 eV": 58, "0.75 eV": 53, "1 eV": 39, "1.25 eV": 31, "1.5 eV": 25, "2 eV": 18, "3 eV": 12, "5 eV": 13}, "colour_CIELAB": {"L*": 75, "a*": 2, "b*": 6, "C*": 6}, "sunlight_absorbed_by_an_opaque_piece_percent": 45, "daylight_through_a_10_nm_film_percent": 28, "width_of_hyperbolic_range_eV": 0.0, "absorption_of_a_small_sphere_in_water_um2_per_um3": {"400 to 700 nm": 16, "700 to 1350 nm": 5.1}, "mean_interband_ε2_from_800_to_2500_nm": 40}, "ground_state": {"method": "r²SCAN", "program": "dft", "energy_above_hull_meV_per_atom": 88, "magnetic_order": "none"}, "notes_on_the_results": {"notes": ["The free electrons' plasma energy is 3.05 eV (3.5 at 4° from a, 3.0 along b and 2.7 nearly perpendicular to the ab plane). The plasmon is given for light polarised in the direction in which the crystal conducts best. That polarisation's ε₁ first rises through zero at 2.13 eV, but with an ε₂ of 13 that is too damped to count as a plasmon. The lowest zero that is sharp, or has little loss, is the plasmon at 13.34 eV.", "Up to 8 eV, the mean ε₂ of the transitions between bands has a local peak of 15 at 4.4 eV. For light polarised in the direction in which the crystal conducts best, the ε₂ of the transitions between bands is already over 1 at 0.3 eV, the lowest energy that is looked at, so no onset is given. A clear window, in which it stays under 1 just above the plasmon, is looked for only where the plasmon lies under 5 eV.", "At 633 nm, by axis, ε is −2.0 + 16i along b, −2.0 + 16i nearly perpendicular to the bc plane and 4.4 + 21i at 3° from c.", "The absorption of a small sphere of it in water has no strong, clear peak between 0.5 and 5 eV, but rises to 37 μm² per μm³ by 5 eV. The sphere's plasmon needs ε₁ near −3.5 and a small ε₂.", "From 0.47 eV to 2.78 eV, ε₁ is negative for one polarisation and positive for another, and that is the widest of several such stretches. But to count as hyperbolic it has to be larger in size than ε₂ in both, and no such range is 0.05 eV wide. Within that stretch it comes nearest at 1.68 eV, where ε is −6.1 + 22i at 28° from a and 6.0 + 21i at 16° from c."]}, "run_times": {"this_property": ["r²SCAN single point with independent-particle optics (9 atoms, 405 k-points, 149 bands, k·p interpolation between the k-points): 2.6 min on 4 vCPUs (AMD EPYC)."]}}